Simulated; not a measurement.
{"formula": "Ba3AmRu2O9", "space_group": "P6_3/mmc", "property": "magnetic ground state among collinear orders", "method": {"name": "r²SCAN", "program": "dft", "known_error": "On compounds of Ce, Yb and the actinides in our tests, it told rightly whether a magnet has a net moment or is an antiferromagnet in 29 of 41, and gave moments to 30 of 43 that have no magnetic order."}, "notes": ["The moments are spins alone, and a site's is that within a sphere whose radius is about 0.4 of its atom's shortest bond. That holds only a third to three quarters of a 4d or 5d ion's spin.", "A label such as O1 counts that element's sites, in the structure's order.", "The values with spin–orbit coupling rest on a further run, with no atom moved and the spins started along c. All the others leave it out.", "The polarisation is averaged over about 0.1 eV.", "Nearly all the compounds of Am from which the hull is built are copies of like elements' compounds, so a missing competing phase is likelier than usual.", "A partly filled 5f shell has several states in r²SCAN, and a calculation can end in one that is up to 0.1 eV per atom above the lowest, with another gap and another ranking of the magnetic orders. In our tests against measurement, r²SCAN bound trivalent americium too weakly, by about 0.8 eV for each Am atom, and tetravalent by 0.4. So it can make americium divalent where it really isn't.", "The moments on americium are the spins alone, without the orbital moment. In trivalent americium, the usual kind, the orbital moment cancels the spin, so americium may really have no moment.", "Without a U, r²SCAN can turn an insulating oxide or halide with moments into a metal.", "The magnetic orders were compared without spin–orbit coupling, which is strong on Ru, and can change which is lowest.", "r²SCAN can give a metal moments that are too large, or that the real one lacks, and can choose the wrong order."], "caution": "Some of these results are doubtful; see the notes after them.", "values": {"magnetic_order": "ferrimagnetic", "kind_of_order_is_decided_in_this_method": true, "net_moment_μB_per_formula_unit": 1.0, "magnetisation_T": 0.052, "site_moments_μB": {"Am": 4.92, "Ru": -1.25, "O1": -0.09, "O2": -0.13}, "spin_polarisation_at_fermi_level_percent": 100, "whole_band_gap_of_the_insulating_spin_eV": 2.84, "with_spin_orbit": {"sizes_of_spin_moments_μB": {"Am": 4.65, "Ru": 1.21}, "net_spin_moment_μB_per_formula_unit": 0.84}, "without_it_on_the_same_k_points": {"sizes_of_spin_moments_μB": {"Am": 4.88, "Ru": 1.22}, "net_spin_moment_μB_per_formula_unit": 1.0}, "list_of_orders": [{"order": "the ground state's order (spins opposed in none of the Ru–Ru pairs at 2.58 Å, all of the Am–Ru pairs at 4.16 Å and all at 6.01 Å)", "energy_meV_per_magnetic_atom": 0}, {"order": "spins opposed in all of the Ru–Ru pairs at 2.58 Å, all of the Am–Ru pairs at 4.16 Å and none at 6.01 Å", "energy_meV_per_magnetic_atom": 20}, {"order": "spins opposed in none of the Ru–Ru pairs at 2.58 Å, 2/3 of the Am–Ru pairs at 4.16 Å and 2/3 at 6.01 Å", "energy_meV_per_magnetic_atom": 35}]}, "structure": {"cell": {"a": 5.937, "c": 14.608}, "sites": [["Ba", "2b", 0, 0, 0.25], ["Ba", "4f", "1/3", "2/3", 0.1024], ["Am", "2a", 0, 0, 0], ["Ru", "4f", "1/3", "2/3", 0.6618], ["O", "6h", 0.5117, 0.0234, 0.25], ["O", "12k", 0.1758, 0.3516, 0.5889]], "relaxed_in": "r²SCAN", "starting_structure": "a guess, made by putting other elements into another crystal's structure, with its cell estimated from like compounds, by learned potentials and a fit to DFT's volumes"}, "ground_state": {"method": "r²SCAN", "program": "dft", "energy_above_hull_meV_per_atom": 0}, "notes_on_the_results": {"notes": ["By their coarse meshes of k-points, the list's energies can be several meV off.", "Spins are parallel out to 2.58 Å, and opposed in all of the Am–Ru pairs at 4.16 Å and in none of the Ru–Ru pairs at 5.84 Å. The pairs that O bridges at over 140° are Am–O–Ru at 4.16 Å (178°), all opposed.", "This is the lowest state found from 18 collinear starts. The list's distances and energies, per Am or Ru atom, are from rougher runs with fewer k-points, on the structure relaxed from parallel spins. Some spins of a parallel start turned over by themselves, so there is no relaxed parallel state to compare with. The list leaves out further states, from +50 up.", "It is a half-metal, with its gap in the minority spin. r²SCAN puts the filled 5f levels of americium too high and the empty ones too low, which can close a gap, and then makes its magnetic order and spin polarisation unreliable.", "Spin–orbit coupling takes the ground state's density of states at the Fermi level from 0.13 to 0.00 per eV per atom."]}}